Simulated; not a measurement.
{"formula": "LaYCl6", "space_group": "R-3", "property": "effective masses", "method": {"name": "r²SCAN+rVV10 without spin–orbit coupling or phonons, as the bare bands' conductivity masses, averaged over each edge's carriers at 300 K", "program": "The DFT code and BoltzTraP2 26.3.1"}, "notes": ["A carrier's mass is the harmonic mean over directions.", "The distance to the next band is the least at one k-point, among the states within 0.1 eV of the edge.", "A density-of-states mass gives the effective density of states at 300 K, and can lie under the conductivity mass where a band isn't parabolic.", "Coordinates of k are in the reciprocal axes of the conventional cell.", "The remaining notes are on the crystal's structure and ground state.", "The gap of a halide in r²SCAN+rVV10 is typically 25 to 35% too narrow, by our tests."], "caution": "Some of these results are doubtful; see the notes after them.", "structure": {"cell": {"a": 6.571, "c": 18.791}, "sites": [["La", "3a", 0, 0, 0], ["Y", "3b", 0, 0, 0.5], ["Cl", "18f", 0.0133, 0.331, 0.2476]], "relaxed_in": "r²SCAN+rVV10", "starting_structure": "a calculated one from the Alexandria database"}, "values": {"electron_mass_mₑ": 25, "electron_masses_by_direction_mₑ": {"in the ab plane": 27, "along c": 22}, "electron_density_of_states_mass_mₑ": 22, "effective_density_of_conduction_states_at_300_K_per_cm3": 2.5e+21, "conduction_bottom_at": "zone-boundary point k = (0.5, 0, 0.5)", "distance_to_the_next_conduction_band_eV": 0.02, "hole_mass_mₑ": 5.2, "hole_masses_by_direction_mₑ": {"in the ab plane": 5.4, "along c": 4.7}, "hole_density_of_states_mass_mₑ": 15, "effective_density_of_valence_states_at_300_K_per_cm3": 1.5e+21, "valence_top_at": "near k = (0.3, 0.1, 0.38)", "distance_to_the_next_valence_band_eV": 0.0}, "ground_state": {"method": "r²SCAN+rVV10", "program": "dft", "energy_above_hull_meV_per_atom": 85, "magnetic_order": "none"}, "notes_on_the_results": {"notes": ["HSE06 puts the conduction bottom at zone-boundary point k = (0, 0.5, 1), so the electrons' masses may differ from these.", "With spin–orbit coupling the valence top is at Γ, so the holes' masses may differ from these."], "on_the_method": {"known_error": "We have no test on bands as narrow as its electrons' and holes', whose masses depend strongly on the functional, and whose real carriers often hop as small polarons."}}, "run_times": {"this_property": ["r²SCAN+rVV10 single point with band energies, 3 runs (8 atoms, 50 k-points): from 7 s (bands at 1 k-point) to 16 s (bands at 43 k-points) on 4 vCPUs (Intel Xeon), summing to 34 s.", "r²SCAN+rVV10 single point with band energies, 4 runs (8 atoms, 50 k-points): from 9 s (bands at 283 k-points) to 13 s (bands at 320 k-points) on 16 vCPUs (Intel Xeon), summing to 40 s.", "BoltzTraP2, band interpolation and Boltzmann transport (8 atoms, 15 bands, 571 irreducible k-points): 27 s on 4 vCPUs (AMD EPYC).", "Together these used 15 vCPU-minutes."]}}